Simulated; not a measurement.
{"property": "capture of carriers at a defect's level", "host": "Hf₀.₅Zr₀.₅O₂ in hafnia's polar orthorhombic form, with Hf and Zr in alternate (001) planes", "formula": "HfZrO4", "space_group": "Pc", "defect": "an interstitial O", "symbol": "O_i", "level": "(+1/0)", "series": ["Capture at the levels of O_i in Hf₀.₅Zr₀.₅O₂ in hafnia's polar orthorhombic form, with Hf and Zr in alternate (001) planes", "Capture at the (+1/0) level of O_i in Hf₀.₅Zr₀.₅O₂ in hafnia's polar orthorhombic form, with Hf and Zr in alternate (001) planes, alone and with a neighbouring defect", "Capture at the (+1/0) level of interstitials in Hf₀.₅Zr₀.₅O₂ in hafnia's polar orthorhombic form, with Hf and Zr in alternate (001) planes", "Capture at the (+1/0) level of interstitial O, in several hosts"], "method": "Every value is calculated by DFT, and not measured, in our plane-wave PAW DFT code. Each is under its method's name: the screened hybrid HSE06; DD-r²SCAN, which is r²SCAN with a share of 1/ε∞ = 0.205 of unscreened exact exchange; the middle-range hybrid HISS; or plain r²SCAN, whose gap is too narrow. The cell has 144 sites, on r²SCAN's lattice, with one mean-value k-point and smooth cutoffs centred on 510 eV (HSE06 and HISS) and 540 eV (DD-r²SCAN and r²SCAN). Each charge's start came from a search of many sites, shapes and spins in r²SCAN and HSE06, on an earlier build. HSE06 relaxed those starts. To find two states that a downhill path joins, one charge's structure is then given the other charge and relaxed. Each method relaxed both states at those spins, and followed each along the line through the minima, with closed shells kept unpolarised. Lower electronic states were searched for at both minima's structures, and not at the other points. The points take a looser SCF tolerance than the default, which moved a test's energy by under 0.2 meV. Where the carrier leaves its orbital on the defect, the difference of the two curves is extended as a straight line. Levels have Kumagai and Oba's correction (Phys. Rev. B 89, 195205), and count from that method's own band edges. The ions beyond the cell are added, as a second vibration that a point charge displaces, to the relaxation energies, Huang–Rhys factors, light, barriers and cross-sections. Cross-sections follow Alkauskas, Yan and Van de Walle (Phys. Rev. B 90, 075202), on each method's anharmonic curves. All take HSE06's electron–phonon coupling with the bands within 26 meV of the edge, uncorrected for the cell's charge, and a point charge's Sommerfeld factor at HSE06's harmonic mean mass. That analysis is by our own code. There is no spin–orbit coupling, dispersion term, vibrational entropy or narrowing of the gap by vibrations.", "lab_check": {"result": "This kind missed most of the marks that were set before it was compared with measurements. Only its levels passed. The figures are HSE06's, mostly for Si, Ge and GaN, and no gate oxide or silicon nitride was checked.", "levels": "Passed in HSE06 and DD-r²SCAN, and missed in the other two. 55 of 57 were found, and missed by 0.13 eV on average (10% of the gap), and by up to 0.67. DD-r²SCAN's missed by 0.13, HISS's by 0.18 and r²SCAN's by 0.28. Differences within a host missed by 0.14 eV, which is 90% of their mean size, though those over 0.2 eV had the right sign in 93% of pairs. The only three in oxides (Ga₂O₃ and ZnO) were all about 0.4 eV too shallow (34 to 71% of their depth). HSE06's gaps of GaN and AlN are 8% too narrow, and the other hybrids' 5 to 16% too wide. Oxides' gaps may be further off.", "relaxation_energies": "Missed. 20 were too large by 0.17 eV on average (53% of the measured mean), as an offset and not a factor, and the other hybrids' were larger still. In GaN about 0.07 eV of that comes from how the measured ones are defined. Changes within a host were good to 28%, and those over 0.1 eV had the right sign in 96% of pairs. Ten phonon energies were 37% too low, largely as they leave out the ions beyond the cell.", "light": "Missed. All 16 energies were too low, by 0.45 eV on average (17%; DD-r²SCAN's missed by 12% and HISS's by 11%) and by up to 1.3 in ZnO, though changes over 0.2 eV within a host all had the right sign. Ten widths in GaN were within 11% on average, but their order was unreliable.", "cross_sections": "Missed badly. 30 of 44 got a value. The 16 that release under three times their relaxation energy were off by a median factor of 10, and by up to 10⁵. The other 14 were off by a median factor of about 6,000, and by up to 10¹⁰ or more, nearly all too low, as were all 7 at attractive centres.", "barriers": "Missed. The cross-sections' own had a value for only 11, which missed by 0.02 eV on average, or as much as their size. Of the 16 classical barriers on the curves, 8 were under 0.1 eV, and the rest were 0.12 to 2.3 eV. So a high barrier or a small cross-section here doesn't show that the real capture is slow."}, "known_error": "A random sample, of 69 levels of 25 defects, was repeated in HSE06 in a cell about twice as large, at one k-point. In gaps over 2 eV the levels moved by 0.3% of the gap on average, the relaxation energies by 1.5% of their mean and the barriers by 5% of theirs. In narrower gaps those were 1.3%, 7% and 27%, the last mostly in a few cases. Cross-sections typically moved under twofold, but at worst by over 10⁵ (in Ge). By the later, fuller set of those repeats, about one in nine distances between the minima, and one in seven Huang–Rhys factors, moved by 10% or more. Searching 26 crossings in all coordinates changed their barriers by about 20% of their mean, and lowered 5 by over 0.1 eV. In a small cell, VASP's HSE06 repeated 172 sums of the two relaxation energies to 0.3% of their mean in the wider gaps, and to 0.5% in the narrower. In one more it ended in another electronic state, and was 55% higher. A barrier that rests on an extended curve is rough. Searching 61 defects again, with three times the random moves, found a lower state at 7 of their 183 stable charges (4%).", "definitions": "Q is the mass-weighted distance along the straight line from the higher charge's minimum (x = 0) to the lower's (x = 1). A charge's relaxation energy is its energy at the other's structure above its own minimum. Its phonon energy is from the cell's curvature along Q about that minimum, and its Huang–Rhys factor counts the phonons in its relaxation. A barrier on the curves is the least classical energy at which the two states meet, with the carrier at its band's edge. Tunnelling or a crossing off the line can make a real activation energy far lower, and a repulsive centre's field adds to it. Marcus's is (released − λ)²/4λ, for the mean relaxation energy λ, where the two are within twofold. A capture is inverted if it releases more than the final charge's relaxation energy. Light's energies are vertical ones, between the level and that band's edge. They're given where they lie in the gap and both charges keep the carrier on the defect, and don't show that it glows. A width is at half height, for a Gaussian. It takes one vibration along the line for all those in the cell, and so is narrower than they would give wherever soft and stiff ones both take part. A cross-section is for direct capture by many phonons alone, into one final structure, and is the coefficient over √(3kT/m), with the density-of-states mass. It leaves out capture through excited or hydrogen-like states, other vibrations, Auger capture and light, so a real one can be far larger. The carrier is taken to be in its band, though many oxides trap holes by themselves. A host's atom between the sites, with an empty site beside it, has sometimes just swung aside by about 1 Å, with its bonds whole. A small v is a vacancy.", "notes_with_values_in_HSE06_unless_they_name_another_method": ["In this host HSE06 traps a hole with no defect, about 0.35 eV from its band's edge. So a defect binds one only by as much as its level is deeper than that.", "Some of these results are doubtful; see the notes after them."], "band_gap_eV": {"HSE06": 5.62, "DD-r²SCAN": 6.33, "HISS": 6.49, "r²SCAN": 4.47}, "level_above_valence_band_eV": {"HSE06": 0.82, "DD-r²SCAN": 1.13, "HISS": 1.26, "r²SCAN": 0.17}, "distance_between_the_minima_u½Å": {"HSE06": 2.7, "DD-r²SCAN": 2.71, "HISS": 2.74, "r²SCAN": 2.34}, "longest_move_of_an_atom_Å": {"HSE06": 0.21, "DD-r²SCAN": 0.21, "HISS": 0.2, "r²SCAN": 0.2}, "part_of_each_relaxation_energy_from_ions_beyond_the_cell_eV": 0.29, "states": [{"charge": 1, "net_spin_μB": 1, "structure_in_HSE06": "One O lies 0.72 Å from a 3-fold site of O, with 1 O at 1.30 Å, 1 Hf at 2.15 Å and 1 Zr at 2.20 Å. Of the host's other atoms, these have drawn together: O–Hf from 3.44 to 2.87 Å. Of the host's other atoms, these have drawn apart: Hf–O from 2.13 to 3.02 Å.", "relaxation_is_a_rough_one_from_an_extended_curve_in": "r²SCAN", "relaxation_energy_eV": {"HSE06": 1.05, "DD-r²SCAN": 1.11, "HISS": 1.36, "r²SCAN": 0.73}, "phonon_energy_meV": {"HSE06": 33, "DD-r²SCAN": 34, "HISS": 36, "r²SCAN": 27}, "Huang_Rhys_factor": {"HSE06": 27.0, "DD-r²SCAN": 28.0, "HISS": 34.0, "r²SCAN": 20.0}}, {"charge": 0, "net_spin_μB": 0, "structure_in_HSE06": "One O lies 0.75 Å from a 3-fold site of O, with 1 O at 1.42 Å, 2 Hf at 2.09 to 2.75 Å and 2 Zr at 2.16 to 2.84 Å. Of the host's other atoms, these have drawn together: O–Hf from 3.44 to 2.76 Å. Of the host's other atoms, these have drawn apart: Hf–O from 2.13 to 2.97 Å.", "relaxation_energy_eV": {"HSE06": 1.33, "DD-r²SCAN": 1.37, "HISS": 1.49, "r²SCAN": 1.01}, "phonon_energy_meV": {"HSE06": 35, "DD-r²SCAN": 35, "HISS": 37, "r²SCAN": 33}, "Huang_Rhys_factor": {"HSE06": 33.0, "DD-r²SCAN": 34.0, "HISS": 36.0, "r²SCAN": 25.0}}], "electron_capture": {"reaction": "O_i(+1) + e⁻ → O_i(0)", "centre": "attractive", "energy_released_eV": {"HSE06": 4.8, "DD-r²SCAN": 5.2, "HISS": 5.24, "r²SCAN": 4.3}, "barrier_rests_on_an_extended_curve_in": "r²SCAN", "barrier_on_the_curves_eV": {"DD-r²SCAN": "over 2.5", "HISS": "over 2.5"}, "Marcus's_barrier_eV": {"HSE06": "over 2.5", "DD-r²SCAN": "over 2.5", "HISS": "over 2.5", "r²SCAN": "over 2.5"}, "emitted_light_eV": {"HSE06": 3.47, "DD-r²SCAN": 3.83, "HISS": 3.75, "r²SCAN": 3.29}, "its_width_at_0_K_eV": {"HSE06": 0.58, "DD-r²SCAN": 0.59, "HISS": 0.61, "r²SCAN": 0.54}, "absorbed_light_that_frees_the_carrier_eV": {"DD-r²SCAN": 6.31}, "doubts_on_the_cross_section": "In HSE06 the capture releases over three times its relaxation energy, where one vibration gives far too little, and other routes usually take over. An attractive centre often captures much faster through its hydrogen-like states.", "direct_multiphonon_cross_section_at_300_K_cm²": {"HSE06": "under 1e-24", "DD-r²SCAN": "under 1e-24", "HISS": "under 1e-24", "r²SCAN": "under 1e-24"}, "in_HSE06": {"coupling_eV_per_u½Å": 0.012, "coupling_taken_at": "O_i(+1)", "Sommerfeld_factor_at_300_K": 9.2}}, "hole_capture": {"reaction": "O_i(0) + h⁺ → O_i(+1)", "centre": "neutral", "energy_released_eV": {"HSE06": 0.82, "DD-r²SCAN": 1.13, "HISS": 1.26, "r²SCAN": 0.17}, "barrier_rests_on_an_extended_curve_in": "HSE06, DD-r²SCAN and r²SCAN", "barrier_on_the_curves_eV": {"HSE06": 0.02, "DD-r²SCAN": 0.0, "HISS": 0.0}, "Marcus's_barrier_eV": {"HSE06": 0.03, "DD-r²SCAN": 0.0, "HISS": 0.0, "r²SCAN": 0.14}, "absorbed_light_that_frees_the_carrier_eV": {"HSE06": 2.15, "DD-r²SCAN": 2.5, "HISS": 2.74, "r²SCAN": 1.17}, "doubts_on_the_cross_section": "With the coupling at O_i(0) instead, HSE06 gives 1.3e-17 cm², though that coupling may be another orbital's.", "direct_multiphonon_cross_section_at_300_K_cm²": {"HSE06": 2.6e-16, "DD-r²SCAN": 6e-16, "HISS": 5.5e-16, "r²SCAN": 6.1e-18}, "its_range_among_the_hybrids_in_decades": 0.4, "in_HSE06": {"coupling_eV_per_u½Å": 0.0051, "coupling_taken_at": "O_i(+1)", "Sommerfeld_factor_at_300_K": 1.0, "coefficient_at_300_K_cm³_per_s": 1.9e-09, "cross_section_cm²": {"150 K": 3.6e-16, "450 K": 2.1e-16}, "its_activation_energy_near_300_K_eV": -0.01}}, "agreement_between_methods": {"the_level_lies": {"in the gap's lower half": "HSE06, DD-r²SCAN, HISS and r²SCAN"}, "the_lower_barrier_on_the_curves_is": {"the hole's": "HSE06, DD-r²SCAN, HISS and r²SCAN"}, "the_electron's_capture_is": {"inverted": "HSE06, DD-r²SCAN, HISS and r²SCAN"}, "the_hole's_capture_is": {"not inverted": "HSE06, HISS and r²SCAN", "inverted": "DD-r²SCAN"}, "range_of_λ_among_the_hybrids_as_percent_of_its_mean": 18}, "atoms_in_HSE06": {"orbital_that_takes_the_carrier": "By Löwdin's projections at x = 0.5 and one k-point, which can make like atoms differ, it has 41% on O1 (mostly p) and 31% on O2 (mostly p), and 2% on the half of the atoms that is furthest from the defect.", "bonds_and_near_distances_that_change_most_Å_from_+1_to_0": ["Hf2–O1 3.012 → 2.750", "Zr2–O1 2.998 → 2.844", "O1–O2 1.296 → 1.417", "O2–Hf3 2.867 → 2.764", "Zr2–O2 2.222 → 2.130", "O2–Zr1 2.153 → 2.075"], "columns": "atom | place at x = 0, in Å from the defect's middle | move to x = 1, in Å | moments at x = 0 and 1, in μB | Bader charges likewise", "nearest_atoms": ["O1 | 0.00 0.00 0.00 | 0.20 0.03 -0.06 | 0.46 0.00 | -0.39 -0.72", "O2 | 0.33 -0.33 1.21 | -0.03 -0.09 0.06 | 0.36 0.00 | -0.45 -0.72", "Hf1 | -0.28 -1.51 -1.51 | 0.01 0.05 0.05 | 0.01 0.00 | 2.75 2.77", "Zr1 | -0.67 1.56 1.40 | 0.05 -0.13 -0.03 | 0.00 0.00 | 2.71 2.72", "O3 | -1.19 0.23 -2.09 | -0.01 0.01 -0.03 | 0.00 0.00 | -1.36 -1.36", "O4 | -2.35 0.38 0.60 | 0.00 -0.02 -0.01 | 0.03 0.00 | -1.35 -1.36", "O5 | 1.47 -0.36 -2.05 | 0.02 0.00 -0.09 | 0.03 0.00 | -1.36 -1.36", "O6 | 1.02 2.35 0.03 | 0.04 0.07 -0.01 | 0.01 0.00 | -1.38 -1.37", "O7 | 1.04 -2.55 -0.05 | 0.00 -0.04 0.01 | 0.00 0.00 | -1.39 -1.39", "Zr2 | 2.24 -1.46 1.35 | -0.05 0.04 0.00 | 0.01 0.00 | 2.72 2.73", "Hf2 | 2.38 1.32 -1.28 | -0.05 -0.03 0.03 | 0.00 0.00 | 2.79 2.79", "O8 | 1.59 -0.42 3.22 | 0.02 -0.03 0.08 | 0.01 0.00 | -1.36 -1.36", "Hf3 | -0.21 -1.36 3.83 | 0.00 0.00 -0.01 | 0.00 0.00 | 2.79 2.78"]}, "curves_in_HSE06": {"columns": "x | Q in u½Å | the cell's energy in eV above its own minimum, of O_i(+1) | of O_i(0). Brackets mark a point that the curve leaves out, as one charge's electrons are changing their state there or before it, and a dash one that wasn't obtained.", "points": ["-1.71 | -4.61 | 2.595 | 6.640", "-1.24 | -3.34 | 1.389 | 4.747", "-0.80 | -2.16 | 0.594 | 3.204", "-0.39 | -1.06 | 0.144 | 1.975", "0.00 | 0.00 | 0.000 | 1.040", "0.25 | 0.67 | 0.058 | 0.591", "0.50 | 1.35 | 0.225 | 0.264", "0.75 | 2.02 | 0.479 | 0.066", "1.00 | 2.70 | (0.765) | 0.000", "1.36 | 3.68 | (1.048) | 0.140", "1.75 | 4.73 | – | 0.595", "2.16 | 5.83 | – | 1.387", "2.61 | 7.04 | – | 2.568"]}, "host_crystal": {"primitive_cell_Å": ["0.0000 5.0511 0.0000", "-0.0077 0.0000 5.0781", "5.2654 0.0000 -0.0080"], "supercell_matrix": [[-2, 1, -1], [1, -2, -1], [-1, -2, 1]], "nearest_image_Å": 12.5, "means_over_directions_in_r²SCAN": {"optical_permittivity": 4.88, "static_permittivity": 23.6, "mean_longitudinal_optical_phonon_meV": 83}, "masses_of_one_band_and_valley_in_HSE06": {"electron": {"density_of_states": 1.8, "harmonic_mean": 1.8}, "hole": {"density_of_states": 2.5, "harmonic_mean": 1.7}}}, "notes_on_the_results": {"notes_with_values_in_HSE06_unless_they_name_another_method": ["O_i(+1) is never the lowest charge (a negative U), by at least 0.14 eV: +2 and 0 are equal at 0.96 eV from the valence band's edge.", "In HSE06 and DD-r²SCAN the carrier changes its orbital on the defect between the minima. The curves keep to one orbital, so barriers beyond that change are less sure."]}, "run_times": ["HSE06 relaxation and search for lower electronic states in our DFT code (145 atoms): 28 s on one H100.", "HSE06 relaxation and search for lower electronic states in our DFT code, 2 runs (145 atoms): 28 to 29 s each on one H200.", "HSE06 in our DFT code: both charges' relaxations, the points of both curves, and the searches for lower electronic states (145 atoms): 207 s on one H100.", "HSE06 relaxation of the perfect supercell, and band edges in the primitive cell, in our DFT code (144 atoms): 24 s on one H200.", "HSE06 electron–phonon couplings with the band edges in our DFT code (145 atoms): 141 s on one H100.", "DD-r²SCAN in our DFT code: both charges' relaxations, the points of both curves, and the searches for lower electronic states (145 atoms): 237 s on one H100.", "DD-r²SCAN relaxation of the perfect supercell, and band edges in the primitive cell, in our DFT code (144 atoms): 24 s on one H200.", "HISS in our DFT code: both charges' relaxations, the points of both curves, and the searches for lower electronic states (145 atoms): 253 s on one H100.", "HISS relaxation of the perfect supercell, and band edges in the primitive cell, in our DFT code (144 atoms): 34 s on one H200.", "r²SCAN in our DFT code: both charges' relaxations, the points of both curves, and the searches for lower electronic states (145 atoms): 766 s on 32 vCPUs (Intel Xeon 6975P-C).", "r²SCAN relaxation of the perfect supercell, and band edges in the primitive cell, in our DFT code (144 atoms): 17 s on 32 vCPUs (AMD EPYC)."]}